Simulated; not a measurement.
{"formula": "Ca2Ga2Sn", "space_group": "Cmmm", "property": "orbital make-up of the electronic states", "method": {"name": "r²SCAN, with Löwdin's projections of the states", "program": "our DFT code", "known_error": "In our tests on 61 crystals, our DFT code and VASP agreed within 0.05 eV on a centre and 1 point on a share nine times in ten, but another choice of orbitals often changes a share by 10 to 60% of itself, and typically moves a centre by 0.1 eV, or by 0.3 for an early metal's d and 0.7 for a metal's p."}, "notes": ["Our DFT code projects the states on free atoms' orbitals, made orthogonal by Löwdin's method, and our own script averages over energy, so counts and shares are approximate.", "A shell's centre is the mean energy of the middle 80% of its filled states, over all its element's atoms, and its marks are the means around their 10% and 90% points. Its count includes its share of the bonds, so a formally empty shell has one too.", "Energies are from the Fermi level, and states are counted down to −17 eV. A shell may have gaps between its marks, so its centre is a mean and needn't be a level. Weight in a distant band can pull a mark far out, and the centre too.", "Densities of states are of both spins, and are converged to about 5%, except beside narrow peaks and in dips. Those at the Fermi level are averaged over about 0.1 eV, so beside a steep edge they take in its tail.", "The rest of the states lies in shells that aren't named, such as most elements' outer s, or in no orbital, as between the atoms. Most metals' empty p shells aren't projected on, so their neighbours' counts and shares take in part of that weight.", "The empty d shell of Ca is projected on for the shares, and not for the counts.", "The d shell of Ca is wide enough to take in part of the neighbours' states, so its weight at the Fermi level can be too high.", "These states are calculated without spin–orbit coupling, which would split Sn 5p."], "structure": {"cell": {"a": 4.47, "b": 14.805, "c": 3.599}, "sites": [["Ca", "4i", 0, 0.1174, 0], ["Ga", "4j", 0, 0.2949, 0.5], ["Sn", "2c", 0.5, 0, 0.5]], "relaxed_in": "r²SCAN", "starting_structure": "a calculated one from the Alexandria database"}, "values": {"filled_shells": {"Ga 4s": {"electrons_per_atom": 1.3, "centre_eV": -6.39, "lower_mark_eV": -8.7, "upper_mark_eV": -2.5}, "Ga 4p": {"electrons_per_atom": 2.5, "centre_eV": -2.64, "lower_mark_eV": -7.0, "upper_mark_eV": -0.5}, "Sn 5s": {"electrons_per_atom": 1.6, "centre_eV": -7.1, "lower_mark_eV": -8.7, "upper_mark_eV": -2.8}, "Sn 5p": {"electrons_per_atom": 3.4, "centre_eV": -2.08, "lower_mark_eV": -4.8, "upper_mark_eV": -0.5}}, "states_at_the_fermi_level_per_eV_per_atom": 0.4, "mean_states_per_eV_per_atom_in_ranges_from_the_fermi_level": {"−1.5 to 0 eV": 0.47, "−0.3 to 0 eV": 0.41, "0 to 0.3 eV": 0.4, "0 to 1.5 eV": 0.39}, "shares_at_the_fermi_level_percent": {"Ga 4p": 38, "Ca 3d": 31, "Sn 5p": 19, "Ga 4s": 5, "Sn 5s": 3, "the rest": 4}, "states_at_the_fermi_level_per_eV_per_atom_of_its_element": {"Ca 3d": 0.3, "Ga 4s": 0.052, "Ga 4p": 0.38, "Sn 5s": 0.068, "Sn 5p": 0.38}}, "ground_state": {"method": "r²SCAN", "program": "our DFT code", "energy_above_hull_meV_per_atom": 103, "magnetic_order": "none"}, "notes_on_the_results": {"notes": ["Within 1.5 eV of the Fermi level the density of states, per eV and atom and averaged over about 0.1 eV, is highest (0.57) at −1.15 eV. Within 1.5 eV of the Fermi level it is lowest (0.34) at +1.40 eV."]}, "run_times": {"this_property": ["Our DFT code, r²SCAN single point with density of states, 2 runs (5 atoms, 640 k-points, 4,050-point k-mesh for the density of states): 20 to 22 s each on 16 vCPUs.", "Of these, the runs added for the analysis of the shells (methods run: r²SCAN) used 5.3 vCPU-minutes.", "Of these, the runs added for the analysis of the Fermi level (methods run: r²SCAN) used 5.9 vCPU-minutes.", "A calculation may also rest on runs that weren't added for it."]}}